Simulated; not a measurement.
{"formula": "VZn", "space_group": "P4/mmm", "property": "magnetic ground state among collinear orders", "method": {"name": "r²SCAN", "program": "dft", "known_error": "On metals of V to Ni other than oxides and halides in our tests, it told rightly whether a magnet has a net moment or is an antiferromagnet in 82 of 96, made strong magnets' net moments 14% too large on average, and gave moments to 13 of 22 that have no magnetic order. Its competing phases and elements may have used any of our builds. Put on one zero, their energies agreed within 0.13 meV per atom in nine of ten, but about one magnetic run in fifty ended in another state."}, "notes": ["The moments are spins alone, and a site's is that within a sphere whose radius is about 0.4 of its atom's shortest bond.", "Plain r²SCAN's moments in the antiferromagnetic metals that we tested were about right where the measured ones are large, but 1 to 2 μB too high where those are about 2 μB or less. Plain r²SCAN also gives moments, small or large, to many metals that have no magnetic order.", "r²SCAN's large moments on V made several metals' volumes over 5% too large in our tests."], "caution": "Some of these results are doubtful; see the notes after them.", "structure": {"cell": {"a": 2.596, "c": 4.102}, "sites": [["V", "1a", 0, 0, 0], ["Zn", "1d", 0.5, 0.5, 0.5]], "relaxed_in": "r²SCAN", "starting_structure": "a calculated one, made by putting other elements into a structure from the Materials Project or the Crystallography Open Database and relaxing it with the learned potential PET-OMat"}, "values": {"magnetic_order": "antiferromagnetic", "kind_of_order_is_decided_in_this_method": true, "net_moment_μB_per_formula_unit": 0.0, "site_moments_μB": {"V": [1.63, -1.63]}, "list_of_orders": [{"order": "the ground state's order (spins opposed in all of the V–V pairs at 2.60 Å and all at 4.10 Å)", "energy_meV_per_magnetic_atom": -198}, {"order": "spins opposed in all of the V–V pairs at 2.60 Å and none at 4.10 Å", "energy_meV_per_magnetic_atom": -105}, {"order": "spins opposed in half of the V–V pairs at 2.60 Å and none at 4.10 Å", "energy_meV_per_magnetic_atom": -56}, {"order": "spins opposed in none of the V–V pairs at 2.60 Å and all at 4.10 Å (0.4 μB on V)", "energy_meV_per_magnetic_atom": -2.5}, {"order": "parallel spins (0.2 μB on V)", "energy_meV_per_magnetic_atom": 0}]}, "ground_state": {"method": "r²SCAN", "program": "dft", "energy_above_hull_meV_per_atom": 0}, "notes_on_the_results": {"notes": ["By their coarse meshes of k-points, the list's energies can be several meV off.", "Spins are opposed in all of the V–V pairs at 2.60 Å and in none at 3.67 Å. The spins form alternating (111) layers, 1.7 Å apart.", "This is the lowest state found from 13 collinear starts. The list's distances and energies, per V, are from rougher runs with fewer k-points, on one structure close to the final one. With the two compared states relaxed and with the full k-points, this state lies 176 meV per V below the state without moments."]}}